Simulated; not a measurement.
{"formula": "MoRh2Al8", "space_group": "Immm", "property": "relaxed structure and formation energy", "method": {"name": "r²SCAN", "program": "dft", "known_error": "On alloys and other crystals with few anions or none in our tests, it missed measured formation enthalpies by 0.05 eV per atom and volumes by 1.5% on average. Its competing phases and elements may have used any of our builds. Put on one zero, their energies agreed within 0.13 meV per atom in nine of ten, but about one magnetic run in fifty ended in another state."}, "notes": ["A learned potential took the relaxation's first steps, and DFT finished it. No distortion of lower symmetry was looked for, except any that an order of spins or orbitals brings, so the crystal may be unstable against one.", "The hull is built from a list of measured and predicted phases of these elements, in the same method. Most of those were relaxed by a learned potential and then loosely by DFT, which in a few left the potential's cell as it was.", "In our tests the cohesive energies of 22 transition metals missed by 0.4 eV per atom on average, and a compound carries its elements' errors in proportion.", "The states at the Fermi level are averaged over about 0.1 eV.", "A label such as Al1 counts that element's sites, in the structure's order.", "The formation energy is relative to bcc Mo, fcc Rh and fcc Al.", "Our list of phases has no other structure of this formula, so none was compared.", "r²SCAN can give a metal moments that are too large, or that the real one lacks, and can choose the wrong order."], "caution": "Some of these results are doubtful; see the notes after them.", "values": {"formation_energy_eV_per_atom": -0.613, "energy_above_hull_meV_per_atom": 23, "cohesive_energy_eV_per_atom": 4.73, "band_gap_eV": 0.0, "states_at_fermi_level_per_eV_per_atom": 0.15, "unenhanced_sommerfeld_coefficient_mJ_per_K2_per_mol_of_atoms": 0.35, "density_g_per_cm3": 5.2, "volume_Å3_per_atom": 15.04, "magnetic_order": "ferromagnetic", "kind_of_order_is_decided_in_this_method": false, "net_moment_μB_per_formula_unit": 0.55, "dimensions_of_bonding": 3, "is_polar": false, "nearest_neighbours_Å": {"Rh–Al": 2.58, "Mo–Al": 2.61}, "neighbours": {"Mo": "12 Al (4 at 2.61, 4 at 2.72 and 4 at 3.06 Å)", "Rh": "10 Al (2 at 2.58, 2 at 2.59 and 6 at 2.64 Å)", "Al1": "2 Rh at 2.64 Å, 7 Al (4 at 2.69, 1 at 2.83 and 2 at 2.84 Å) and 2 Mo at 3.06 Å", "Al2": "2 Rh at 2.59 Å, 2 Mo at 2.61 Å and 8 Al (2 at 2.67, 2 at 2.84 and 4 at 2.89 Å) [distorted cuboctahedron]", "Al3": "3 Rh (1 at 2.58 and 2 at 2.64 Å), 8 Al (7 at 2.67 to 2.89 and 1 at 3.29 Å) and 1 Mo at 2.72 Å"}, "shortest_distances_of_other_pairs_Å": {"Mo–Rh": 3.3}, "lowest_mixture_of_other_formulas": [{"formula": "Rh2Al5", "space_group": "P6_3/mmc", "share_of_atoms": 0.636, "formation_energy_eV_per_atom": -0.797, "structure_is_from": "the Materials Project"}, {"formula": "MoAl3", "space_group": "C2/m", "share_of_atoms": 0.364, "formation_energy_eV_per_atom": -0.355, "structure_is_from": "the Materials Project"}], "energy_above_that_mixture_meV_per_atom": 23}, "structure": {"cell": {"a": 4.023, "b": 7.437, "c": 11.055}, "sites": [["Mo", "2a", 0, 0, 0], ["Rh", "4i", 0, 0, 0.2983], ["Al", "4h", 0, 0.1901, 0.5], ["Al", "4j", 0.5, 0, 0.1505], ["Al", "8l", 0, 0.2788, 0.1599]], "relaxed_in": "r²SCAN", "before_relaxation": {"source": "a calculated one from the Alexandria database", "space_group": "Immm", "cell": {"a": 4.05, "b": 7.492, "c": 11.107}, "sites": [["Mo", "2a", 0, 0, 0], ["Rh", "4i", 0, 0, 0.2983], ["Al", "4h", 0, 0.1896, 0.5], ["Al", "4j", 0.5, 0, 0.1505], ["Al", "8l", 0, 0.279, 0.1591]]}}, "notes_on_the_results": {"notes": ["The magnetic order is undecided, since the lowest states are too close to rank with confidence."]}, "run_times": {"relaxation_and_ground_state": ["The learned potential PET-MAD, first guess at the structure, which DFT may not use (11 atoms): 14 s on 4 vCPUs (AMD EPYC).", "r²SCAN single point, 2 runs (11 atoms): 11 s (72 k-points, spin-polarised) and 11 s (288 k-points, light settings) on 4 vCPUs (AMD EPYC).", "r²SCAN single point, 8 runs (spin-polarised): from 6 s (11 atoms, 320 k-points, light settings) to 21 s (22 atoms, 288 k-points) on 16 vCPUs (AMD EPYC), summing to 93 s.", "r²SCAN relaxation (11 atoms, 288 k-points, spin-polarised, 6 steps): 14 s on 16 vCPUs (AMD EPYC).", "r²SCAN single point, 2 runs (22 atoms, spin-polarised, light settings): 30 s (144 k-points) and 32 s (150 k-points) on 16 vCPUs (AMD EPYC).", "r²SCAN single point with band energies (11 atoms, 576 k-points, bands at 233 k-points, spin-polarised): 17 s on 16 vCPUs (AMD EPYC).", "Together these used 52 vCPU-minutes."]}}